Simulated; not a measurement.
{"formula": "Sc2HfNb3N6", "space_group": "C2/m", "property": "optical response and colour of a metal", "method": {"name": "r²SCAN", "program": "dft", "known_error": "In our tests on 21 metals, its reflectance near 633 nm missed the measured one by 4 percentage points in the median, but by 19 to 28 in copper, TiN and AuAl₂, and in an earlier test by 38 in VN."}, "notes": ["The spectrum is that of independent particles, without local fields or spin–orbit coupling. The free electrons' damping isn't calculated, but taken as 0.1 eV. The transitions between bands are smeared by 0.1 eV, and their lifetimes, which would smooth peaks and dips, are left out.", "A reflectance is a flat surface's at normal incidence, and the colour is that of its mirror reflection in daylight. They and ε are means over polarisations. The film is free-standing and has that mean ε, and the sunlight is AM1.5G. The sphere is far smaller than the wavelength, and a value for a range is a mean over photon energy.", "The lowest plasmon is taken as the first energy at which ε₁ rises through zero with an ε₂ under 2, or under 5 if that zero is sharp. The strongest peak of energy loss can lie far higher. Over 8 eV ε₁ often grazes zero, so the plasmon can be many eV wide, and another zero could have counted. Its energy hasn't been tested against measurement."], "structure": {"cell": {"a": 5.422, "b": 9.378, "c": 5.486, "beta": 108.97}, "sites": [["Sc", "4g", 0, 0.3335, 0], ["Hf", "2a", 0, 0, 0], ["Nb", "2d", 0, 0.5, 0.5], ["Nb", "4h", 0, 0.1778, 0.5], ["N", "4i", 0.2478, 0, 0.7458], ["N", "8j", 0.2466, 0.1653, 0.2422]], "relaxed_in": "r²SCAN", "starting_structure": "a calculated one from the Alexandria database"}, "values": {"unscreened_plasma_energy_of_free_electrons_eV": 5.01, "least_unscreened_plasma_energy_over_polarisations_eV": 3.31, "polarisation_of_plasmon_and_onset": "in the direction in which the crystal conducts best", "lowest_plasmon_eV": 15.4, "interband_onset_eV": null, "reflectance_percent": {"450 nm": 59, "550 nm": 70, "633 nm": 70, "650 nm": 70}, "permittivity_at_633_nm": {"ε1": -12, "ε2": 22}, "interband_ε2": {"0.5 eV": 74, "0.75 eV": 47, "1 eV": 31, "1.25 eV": 14, "1.5 eV": 12, "2 eV": 20, "3 eV": 4.4, "5 eV": 5.0}, "plasmonic_quality_−ε1/ε2_at_633_nm": 0.53, "colour_CIELAB": {"L*": 87, "a*": -2, "b*": 8, "C*": 9}, "sunlight_absorbed_by_an_opaque_piece_percent": 33, "daylight_through_a_10_nm_film_percent": 29, "width_of_hyperbolic_range_eV": 0.59, "absorption_of_a_small_sphere_in_water_um2_per_um3": {"400 to 700 nm": 34, "700 to 1350 nm": 3.3}, "mean_interband_ε2_from_800_to_2500_nm": 32}, "ground_state": {"method": "r²SCAN", "program": "dft", "energy_above_hull_meV_per_atom": 105, "magnetic_order": "none"}, "notes_on_the_results": {"notes": ["The free electrons' plasma energy is 5.01 eV (6.2 at 10° from a, 5.0 along b and 3.3 nearly perpendicular to the ab plane). The plasmon is given for light polarised in the direction in which the crystal conducts best. That polarisation's ε₁ first rises through zero at 3.35 eV, but with an ε₂ of 2.5 that is too damped to count as a plasmon. With such a loss a zero counts only if its width is under a fifth of its energy, and this one's width is 0.82 eV. The lowest zero that is sharp, or has little loss, is the plasmon at 15.40 eV.", "Up to 8 eV, the mean ε₂ of the transitions between bands has a local peak of 27 at 1.8 eV. For light polarised in the direction in which the crystal conducts best, the ε₂ of the transitions between bands is already over 1 at 0.3 eV, the lowest energy that is looked at, so no onset is given. A clear window, in which it stays under 1 just above the plasmon, is looked for only where the plasmon lies under 5 eV.", "At 633 nm, depending on the polarisation, the reflectance runs from 68 to 73%, a contrast of 4 points by the unrounded values.", "Between 0.5 and 5 eV, a small sphere of it in water absorbs with its most prominent peak at 3.02 eV, where its cross-section for each volume is 74 μm² per μm³ and ε is −2.1 + 3.1i for the polarisation that absorbs most. The sphere's plasmon needs ε₁ near −3.5 and a small ε₂.", "From 1.03 eV to 1.62 eV the crystal is hyperbolic: ε₁ is negative for one polarisation and positive for another, and in both larger in size than ε₂. The loss matters least at 1.32 eV, where ε is −30 + 12i along a and 23 + 6.5i perpendicular to the ab plane. Its lower end is set by the positive ε₁, and just beyond it ε is 7.4 + 8.0i perpendicular to the ab plane. Its upper end is set by the positive ε₁, and just beyond it ε is 40 + 40i perpendicular to the ab plane."]}, "run_times": {"this_property": ["r²SCAN single point with independent-particle optics (12 atoms, 8×8×8 k-mesh, 134 bands, k·p interpolation between the k-points): 53 s on 16 vCPUs (AMD EPYC)."]}}